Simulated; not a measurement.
{"fragment": "Mo(CH2CHCH2)Cp(CO)2", "formula": "MoC10H10O2", "abbreviations": {"Cp": "cyclopentadienyl, C5H5"}, "face": "Mo(321)", "about": "Part of a network of reactions for the thermal atomic layer deposition of Mo on itself. The slab was cut from the crystal at rev-vdW-DF2's lattice (a = 3.149 Å), and is 8.2 Å thick, with its lowest 45% of atoms held. It has narrow (110) terraces, between close-packed steps. In rev-vdW-DF2's tests of this slab with Cl, CO and an adatom, a finer k-mesh than the energies' moved an energy of adsorption by up to 0.02 eV (0.9%), a wider cell (where the site was the same) by 0.010 eV (0.5%), and more held layers by 0.007 eV (0.4%), where the percentages are of those energies' mean size.", "method": "Plane-wave PAW DFT. rev-vdW-DF2 made the structures and vibrations, from starts that learned potentials proposed, and r²SCAN+rVV10, optB88-vdW and RPBE are single points on those structures. optB88-vdW is close kin to rev-vdW-DF2, so their agreement shows little, and RPBE has no dispersion, so it binds large fragments too weakly. A star marks what is adsorbed. Each fragment is alone in its cell on a clean face, where a film that grows is crowded and rough. Energies are electronic, with no zero-point energy unless they say so. The slab is Mo99, with its lowest 45 atoms held, in a cell of 1.67 nm² by 25 Å, with a dipole correction. Its k-mesh is 2×2 shifted for structures and 2×2 shifted for energies, which are extrapolated from a Gaussian smearing of 0.2 eV. Each energy had a search for lower electronic states. rev-vdW-DF2's also tested for a magnet, and the other methods have spin only where it found one. Free molecules and solids were relaxed in rev-vdW-DF2 too, in cells and meshes of their own, and each method has one cutoff for them and the slab. Atoms count as bonded within 1.22 times the sum of their covalent radii plus 0.1 Å, and hollows of different stacking aren't told apart. Wavenumbers are with the slab held still, so by the reduced mass the stretch of a bond to one of its atoms is too low, by up to about half where that atom is much the lighter.", "search": "The learned potential PET-MAD relaxed 112 starts, which were made by bringing the free molecule down onto the face, and as that could put its centre on the slab, 72 more that were docked. It then tried 96 changes to the lowest. Another learned potential relaxed 144 more starts. DFT relaxed 5 of the proposed structures. Its state came from none of those searches' starts, but from a second search or a saddle's descent.", "known_errors": ["Against 9 binding energies of H, O and small molecules on Ru, Rh and Ir, derived from measurements, the mean absolute error was 0.33 eV (29% of the mean size) in rev-vdW-DF2, 0.49 (43%) in r²SCAN+rVV10, 0.33 (29%) in optB88-vdW and 0.29 (25%) in RPBE. In rev-vdW-DF2, all of them were too strong. RPBE's error is mostly that of NH₃ and two alkanes, which it binds too weakly or not at all. In rev-vdW-DF2, 7 differences between them of over 0.2 eV (0.61 on average) were 25% off, and 100% had the right sign. So rev-vdW-DF2 missed our pass mark (0.2 eV and 25%, with differences under 50% off and 85% right in sign). Trends between faces are barely tested. No measured case had a halogen, a precursor or a large ligand, or was on Mo or a compound.", "In all 26 whole reactions that were checked against tabulated enthalpies (of metal halides, carbonyls and RuO₄), all four methods put the way from the gaseous precursor to the film too far uphill, by a mean 1.6 to 1.9 eV a molecule (47% to 57% of the mean size). Their spread doesn't show this error, and how it's shared among the steps is unknown.", "A random 75 early fragments were searched again, about three times as hard and from another seed. In rev-vdW-DF2 that found a state over 0.1 eV lower (3% of a mean formation energy) in 6 of them, by at most 0.8 eV. The larger ones among them had had about 50 to 65 starts on PET-MAD, where later ones have 112."], "first_starts_that_became_something_else_on_PET-MAD": {"Mo(CH2CHCH2)(CO)2* + (Cp)*": 3, "Mo(cyclo[CCHCHCHCH])(CH2CHCH2)(CO)2* + H*": 3, "Mo(CH2CCH2)Cp(CO)2* + H*": 1, "MoCp(CO)2* + CH2CHCH2*": 1}, "adsorption_energy_eV": {"reaction": "Mo(CH2CHCH2)Cp(CO)2(g) → Mo(CH2CHCH2)Cp(CO)2*", "rev-vdW-DF2": -5.69, "r²SCAN+rVV10": -6.36, "optB88-vdW": -5.18, "RPBE": -2.35, "range": "4.01 eV, 82% of their mean size (1.18 eV without RPBE)", "signs": "agree"}, "formation_energy_eV": {"reaction": "Mo(solid) + 10 CH4(g) + 2 H2O(g) → Mo(CH2CHCH2)Cp(CO)2* + 17 H2(g)", "rev-vdW-DF2": 6.81, "r²SCAN+rVV10": 7.75, "optB88-vdW": 7.04, "RPBE": 11.36, "range": "4.55 eV, 55% of their mean size (0.94 eV without RPBE)", "signs": "agree"}, "desorption": {"about": "Whole, by detailed balance with an ideal gas, assuming that every collision sticks with no barrier, on 15 sites a nm². It may react sooner. The adsorbate's atoms vibrate harmonically on a rigid slab, with imaginary modes and those under 50 cm⁻¹ raised to that, which understates the entropy of what is loosely bound.", "°C": [200, 300, 400], "rev-vdW-DF2_zero_point_change_on_adsorbing_eV": -0.29, "free_energy_of_adsorption_at_10_Pa_eV": {"rev-vdW-DF2": [-4.3, -3.95, -3.61], "r²SCAN+rVV10": [-4.97, -4.62, -4.29], "optB88-vdW": [-3.79, -3.45, -3.11], "RPBE": [-0.97, -0.62, -0.28]}, "log10_rate_constant_per_s": {"rev-vdW-DF2": [-42.1, -31.1, -23.4], "r²SCAN+rVV10": [-49.2, -37.0, -28.5], "optB88-vdW": [-36.7, -26.6, -19.6], "RPBE": [-6.6, -1.8, 1.5], "range": [42.6, 35.2, 30.0], "range_without_RPBE": [12.5, 10.4, 8.9]}}, "in_rev-vdW-DF2": {"bonded": "Mo to 6 Mo; C to 3 Mo (×3); H to 1 Mo (×3); C to 1 Mo (×6); C to 2 Mo; O to 1 Mo (×2)", "bonds_to_the_slab_Å": {"Mo1–Mo(s)": [2.59, 2.64, 2.93, 2.99, 3.01, 3.14], "C2–Mo(s)": [2.23, 2.29, 2.4], "H3–Mo(s)": [2.06], "H4–Mo(s)": [1.95], "C5–Mo(s)": [2.57], "C7–Mo(s)": [2.46], "H9–Mo(s)": [2.02], "C10–Mo(s)": [2.45], "C12–Mo(s)": [2.38], "C14–Mo(s)": [2.3], "C16–Mo(s)": [2.25], "C18–Mo(s)": [2.36, 2.57], "C20–Mo(s)": [2.1, 2.24, 2.28], "O21–Mo(s)": [2.08], "C22–Mo(s)": [2.21, 2.34, 2.58], "O23–Mo(s)": [2.2]}, "own_bonds_Å": {"C2–H3": 1.15, "C2–H4": 1.2, "Mo1–C5": 2.51, "C2–C5": 1.47, "Mo1–C7": 2.26, "C5–C7": 1.45, "C7–H9": 1.17, "C10–C12": 1.43, "C12–C14": 1.43, "Mo1–C16": 2.57, "C14–C16": 1.45, "C10–C18": 1.43, "C16–C18": 1.46, "Mo1–C20": 2.19, "C20–O21": 1.32, "Mo1–C22": 2.09, "C22–O23": 1.27}, "bader_charge_e": -3.02, "bader_charges_e": {"Mo1": 0.81, "C2": -0.51, "C5": -0.14, "C7": -0.36, "C10": -0.16, "C12": -0.12, "C14": -0.15, "C16": -0.23, "C18": -0.23, "C20": -0.16, "O21": -1.07, "C22": 0.14, "O23": -1.12}, "work_function_eV": {"clean": 4.46, "with_it": 4.03}, "d_band_centre_of_the_bonded_atoms_when_clean_eV": -0.19, "largest_move_of_a_slab_atom_Å": 0.41, "wavenumbers_cm-1": "79 87 124 137 163 164 187 193 202 241 247 255 280 304 314 323 335 344 366 373 379 396 422 468 492 551 564 569 660 708 758 762 771 787 804 859 882 890 933 953 975 1010 1038 1048 1063 1074 1100 1130 1156 1172 1202 1275 1312 1321 1331 1371 1373 1377 1388 1864 2145 2453 2821 3000 3002 3036 3077 3128 3140", "poses_and_their_eV_above_it_on_the_structures_mesh": [["Mo to 6 Mo; C to 3 Mo (×3); H to 1 Mo (×3); C to 1 Mo (×6); C to 2 Mo; O to 1 Mo (×2)", 0.0], ["Mo to 4 Mo; C to 1 Mo (×4); C to 2 Mo; C to 3 Mo (×2); O to 3 Mo; O to 1 Mo", 0.76], ["Mo to 4 Mo; C to 1 Mo (×2); C to 2 Mo (×3); C to 3 Mo (×2); O to 2 Mo; O to 1 Mo", 1.15]], "structure_Å": "Mo1 0.00 0.00 0.86; C2 -3.28 -1.22 0.62; H3 -4.32 -1.22 1.12; H4 -3.07 -2.39 0.50; C5 -2.28 -0.76 1.59; H6 -2.62 -0.07 2.36; C7 -1.16 -1.63 1.91; H8 -0.82 -1.57 2.95; H9 -1.44 -2.75 1.72; C10 3.89 -2.02 2.16; H11 4.97 -2.16 2.11; C12 2.95 -3.08 2.34; H13 3.19 -4.14 2.40; C14 1.65 -2.50 2.52; H15 0.78 -3.05 2.86; C16 1.78 -1.06 2.38; H17 1.09 -0.30 2.79; C18 3.19 -0.78 2.15; H19 3.62 0.23 2.21; C20 1.64 1.39 0.44; O21 2.32 2.20 1.23; C22 -1.13 1.73 1.21; O23 -1.90 2.39 1.97; Mo(s) 1.96 0.38 -1.37; Mo(s) -0.38 -1.00 -1.50; Mo(s) -0.18 2.09 -0.75; Mo(s) -2.47 0.52 -0.63; Mo(s) -0.24 -3.04 0.11; Mo(s) 2.22 -1.97 0.36; Mo(s) -2.78 -2.36 -1.43; Mo(s) -4.96 -0.65 -0.75; Mo(s) 4.53 -0.44 -0.01; Mo(s) 2.28 3.30 -0.54; Mo(s) -2.12 3.54 0.11"}, "doubts": ["Some of these results are doubtful; see the notes after them."], "notes_on_the_results": {"doubts": ["It has a ring that lies on the slab, and holds its Mo by only one carbon, so it's well on the way to splitting.", "In DFT 1 of its 5 starts didn't stay whole, and the lowest of those became MoCp(CO)2* + CH2CHCH2*, so this minimum may be a high and short-lived one, whose energy is no guide to how strongly the face binds it."]}, "run_times": ["a search for a fragment's poses with the learned potential PET-MAD (122 atoms): 4,320 s on 16 vCPUs (Intel Xeon).", "relaxations with a learned potential, and not DFT (122 atoms): 47 s on one shared H100.", "rev-vdW-DF2 relaxation of a slab, 6 runs (99 to 122 atoms): 82 to 1,687 s each on 16 vCPUs (AMD EPYC, Intel Xeon).", "rev-vdW-DF2 single point on a slab, with a search for lower electronic states, 3 runs (99 to 122 atoms): 57 to 800 s each on 16 vCPUs (AMD EPYC).", "r²SCAN+rVV10 single point on a slab, with a search for lower electronic states, 2 runs (99 to 122 atoms): 197 to 375 s each on 16 vCPUs (AMD EPYC).", "optB88-vdW single point on a slab, with a search for lower electronic states, 2 runs (99 to 122 atoms): 90 to 244 s each on 16 vCPUs (AMD EPYC, Intel Xeon).", "RPBE single point on a slab, with a search for lower electronic states, 2 runs (99 to 122 atoms): 51 to 69 s each on 16 vCPUs (AMD EPYC).", "rev-vdW-DF2 force constants of an adsorbate by finite differences in the DFT code, 4 runs (122 atoms): 1,250 to 6,615 s each on 16 vCPUs (AMD EPYC, Intel Xeon)."]}